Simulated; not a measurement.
{"formula": "NaSrCoH6", "space_group": "F-43m", "property": "effective masses", "method": {"name": "r²SCAN without spin–orbit coupling or phonons, as the bare bands' conductivity masses, averaged over each edge's carriers at 300 K", "program": "The DFT code and BoltzTraP2 26.3.1"}, "notes": ["The distance to the next band is the least at one k-point, among the states within 0.1 eV of the edge.", "Values are capped at 50 mₑ. A heavier mass is only rough, and the interpolation's noise can make it far too light.", "The remaining notes are on the crystal's structure and ground state.", "The gap in r²SCAN is typically 20 to 30% too narrow, by our tests."], "caution": "Some of these results are doubtful; see the notes after them.", "values": {"electron_mass_mₑ": 0.79, "electron_density_of_states_mass_mₑ": 1.6, "effective_density_of_conduction_states_at_300_K_per_cm3": 5.1e+19, "conduction_bottom_at": "X", "distance_to_the_next_conduction_band_eV": 2.59, "hole_mass_mₑ": "over 50", "hole_density_of_states_mass_mₑ": "over 50", "valence_top_at": "W", "distance_to_the_next_valence_band_eV": 0.0}, "structure": {"cell": {"a": 7.229}, "sites": [["Na", "4a", 0, 0, 0], ["Sr", "4b", 0.5, 0.5, 0.5], ["Co", "4c", 0.25, 0.25, 0.25], ["H", "24g", 0.0372, 0.25, 0.25]], "relaxed_in": "r²SCAN", "starting_structure": "a calculated one, made by putting other elements into a structure from the Materials Project or the Crystallography Open Database and relaxing it with the learned potential PET-OMat"}, "ground_state": {"method": "r²SCAN", "program": "dft", "energy_above_hull_meV_per_atom": 0, "magnetic_order": "none"}, "notes_on_the_results": {"notes": ["The valence band comes within 0.02 eV of its top at X too.", "Holes, whose edge lies at W: 98 mₑ in all directions. Their band comes within 0.02 eV of that edge at X, where the gap counts as direct. Their density-of-states mass, with all bands and valleys, is 86 mₑ. At the edge's own wavevector, the next band lies 0.04 eV lower. Among the states within 0.1 eV of the edge, that vertical distance falls to zero.", "The gap of these bands, 2.51 eV, is well under HSE06's with spin–orbit coupling, 4.43, but HSE06 can overstate the gaps of such compounds, so either may be the nearer."], "on_the_method": {"known_error": "We have no test on bands as narrow as its holes', whose masses depend strongly on the functional, and whose real carriers often hop as small polarons."}}, "run_times": {"this_property": ["r²SCAN single point with band energies, 3 runs (9 atoms, 5×5×5 k-mesh): from 6 s (bands at 29 k-points) to 15 s (bands at 85 k-points) on 4 vCPUs (Intel Xeon), summing to 28 s.", "r²SCAN single point with band energies, 2 runs (9 atoms, 5×5×5 k-mesh, bands at 320 k-points): 4 to 5 s each on 16 vCPUs (AMD EPYC).", "BoltzTraP2, band interpolation and Boltzmann transport (9 atoms, 4 bands, 137 irreducible k-points): 6 s on 4 vCPUs (Intel Xeon).", "Together these used 4.7 vCPU-minutes."]}}